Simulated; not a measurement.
{"formula": "LaSi", "space_group": "Cmcm", "property": "magnetic ground state among collinear orders", "method": {"name": "r²SCAN", "program": "dft", "known_error": "On metals with no moment on V to Ni or in an f shell in our tests, it told rightly whether a magnet has a net moment or is an antiferromagnet in 4 of 7, gave moments to 7 of 18 that have no magnetic order, and made weak magnets' moments several times too large. Its competing phases and elements may have used any of our builds. Put on one zero, their energies agreed within 0.13 meV per atom in nine of ten, but about one magnetic run in fifty ended in another state."}, "notes": ["The moments are spins alone, and a site's is that within a sphere whose radius is about 0.4 of its atom's shortest bond.", "A crystal with this formula and space group has been made, but this one began from another, predicted structure, and needn't have the same arrangement of atoms.", "r²SCAN can give a metal moments that are too large, or that the real one lacks, and can choose the wrong order."], "caution": "Some of these results are doubtful; see the notes after them.", "values": {"magnetic_order": "antiferromagnetic", "kind_of_order_is_decided_in_this_method": true, "net_moment_μB_per_formula_unit": 0.0, "site_moments_μB": {"La": [0.16, -0.16]}, "list_of_orders": [{"order": "the ground state's order (spins opposed in all of the La–La pairs at 3.81 Å)", "energy_meV_per_magnetic_atom": -15.3}, {"order": "parallel spins", "energy_meV_per_magnetic_atom": 0}, {"order": "no moments", "energy_meV_per_magnetic_atom": 21}]}, "structure": {"cell": {"a": 4.559, "b": 11.374, "c": 4}, "sites": [["La", "4c", 0, 0.1426, 0.25], ["Si", "4c", 0, 0.4342, 0.25]], "relaxed_in": "r²SCAN", "starting_structure": "a calculated one from the Alexandria database"}, "ground_state": {"method": "r²SCAN", "program": "dft", "energy_above_hull_meV_per_atom": 0}, "notes_on_the_results": {"notes": ["By their coarse meshes of k-points, the list's energies can be several meV off.", "Spins are opposed in all of the La–La pairs at 3.81 Å and in none at 3.89 Å. The spins form alternating (120) layers, 1.8 Å apart.", "This is the lowest state found from ten collinear starts. The list's distances and energies, per La, are from rougher runs with fewer k-points, on the structure relaxed from parallel spins. With the full k-points, and relaxed only where that promised a gain, this state lies 13.9 meV per La below parallel spins. Relaxing this order promised next to no gain, so its structure is the one to which the parallel start relaxed."]}}